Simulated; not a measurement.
{"property": "adsorption energy", "adsorbate": "Sn(NMe2)4", "adsorbate_name": "tetrakis(dimethylamido)tin", "adsorbate_formula": "C8H24N4Sn", "surface": "a free monolayer of WS₂", "series": ["Adsorption of the compounds M(NMe2)4 on a free monolayer of WS₂, changing the central atom M", "Adsorption of Sn(NMe2)4 on layered materials, changing the material"], "definition": "The energy of the slab with one adsorbate, less those of the relaxed clean slab and the free adsorbate, so that a negative one means binding. It has no zero-point, thermal or spin–orbit term.", "method": "Plane-wave PAW DFT, with a dipole correction and Gaussian smearing of 0.01 eV, extrapolated to none. r²SCAN+rVV10 relaxed the slabs at a cutoff of 570 eV with a shifted 2×2 mesh. rev-vdW-DF2, RPBE-D3, HSE06-D3 and ωB97M-V are self-consistent single points on those structures, at 510 eV (570 for ωB97M-V). D3 is the dftd3 library's, with zero damping for RPBE and Becke–Johnson damping for HSE06. The free adsorbate is in a box, at Γ, relaxed from a conformer that the learned potential OrbMol chose. The DFT code's cutoffs are the middle of a smooth edge, and its single points have its search for lower electronic states. The slab's runs have no spin, and that with the adsorbate was tested for a magnetic state.", "slab": "The sheet has the bulk crystal's lattice, and one atom is held so that it can't drift. Its cell has 32 S and 16 W, and one adsorbate on one side, which is 0.72 per nm².", "search": "The learned potential PET-MAD with D3 and another learned potential proposed poses from 240 starts and 48 further moves. DFT took a few steps in 10 trials, and went on to relax 4. The search was for the whole molecule, and didn't look for its reactions, whose products may lie much lower. Starts were put in contact, so a barrier may lie between the gas and a structure here.", "known_errors": "Against 9 measured energies of hydrocarbons, N₂ and CO on graphite or graphene, r²SCAN+rVV10 passed our check. It missed them by 0.01 eV on average (3% of their mean), and changes between like cases by 0.02 eV (7%). The other methods' errors in the energies were 6% in rev-vdW-DF2 and 6% in RPBE-D3. None of those adsorbates had Sn, so this case counts as unchecked. In 76 adsorptions of molecules on silicon and, less often, its oxide and nitride, mostly weak ones, the mean differences from our values corrected to CCSD(T) were 8% (0.05 eV) for r²SCAN+rVV10, 10% for rev-vdW-DF2, 12% for ωB97M-V, 15% for RPBE-D3 and 17% for HSE06-D3. In 70 random cases, two searches that were at least as thorough as this one differed by over 0.05 eV in five (by up to 1.2 eV, or about 50%), and in a sixth only one of them found a minimum with the molecule whole. So a lower structure is missed in a few per cent or more. In 25 cases, 1.3 to 2 times the area moved the energy by 0.02 eV on average (1%), and 0.19 at most. In 27 cases on nine crystalline faces, a slab half as thick again moved it by 0.01 eV on average (1%) and 0.08 at most, but on rutile TiO₂(110) the thickness moved it by up to 0.3 eV (12%).", "adsorption_energy_eV": {"r²SCAN+rVV10": -0.73, "rev-vdW-DF2": -0.7, "RPBE-D3": -0.84, "HSE06-D3": -1.1, "ωB97M-V": -0.92}, "agreement": "The 5 functionals agree on the sign. They span 0.40 eV, or 55% of r²SCAN+rVV10's value.", "log10_of_the_desorption_rate_per_s": {"about": "Only an estimate, which takes the binding energy for the barrier. Its prefactor of 1e16 per second is assumed, and could be off by two or three powers of ten. Each 0.1 eV of error in the energy is about another, and r²SCAN+rVV10 mostly binds too strongly, so the true rate is probably higher, and may lie outside the range. A reaction may come first.", "150 °C": {"r²SCAN+rVV10": 7, "range_over_the_functionals": [3, 8]}, "300 °C": {"r²SCAN+rVV10": 10, "range_over_the_functionals": [6, 10]}}, "in_r²SCAN+rVV10": {"geometry": {"about": "A bond here is a distance within 0.4 Å of the sum of two covalent radii, or 0.3 Å with H.", "binding": "No atom of it is within bonding distance of the surface, and it has no ordinary hydrogen bond.", "pair_that_comes_nearest_to_a_bond_ang": {"adsorbate H to surface S": 2.8}, "height_of_its_lowest_C_over_the_outermost_S_ang": 3.16, "its_most_changed_bonds_free_and_adsorbed_ang": {"Sn–N": [[2.033, 2.043], [2.033, 2.035], [2.033, 2.031], [2.033, 2.032]]}, "largest_move_in_the_slab_but_for_H_ang": {"S": 0.01}, "shortest_distance_to_its_periodic_images_ang": 6.0}, "parts_of_the_energy_eV": {"straining_the_slab": 0.0, "straining_the_adsorbate": 0.14, "between_its_periodic_images_without_the_slab": -0.01, "joining_the_two_in_those_shapes": -0.86}, "rVV10's_term_within_the_whole_eV": -0.65, "bader_charges_e": {"net_on_the_adsorbate's_atoms": 0.02}, "dipole_of_the_free_adsorbate_debye": 0.0, "shift_of_the_vacuum_level_on_adsorption_eV": -0.39, "structure": {"about": "In Å, from the slab's nearest atom, with z along the outward normal.", "cell_ang": [[12.682, 0.0, 0.0], [-6.341, 10.983, 0.0], [0.0, 0.0, 27.0]], "adsorbate": ["Sn -0.73 -2.72 4.17", "C -0.96 0.12 3.35", "N -0.10 -1.04 3.19", "C 1.30 -0.68 3.27", "H -0.75 0.85 2.56", "H -0.81 0.64 4.31", "H -2.01 -0.16 3.27", "H 1.94 -1.56 3.10", "H 1.59 -0.23 4.23", "H 1.54 0.05 2.49", "C 0.12 -3.93 6.80", "N 0.19 -2.74 5.98", "C 0.31 -1.52 6.76", "H 0.03 -4.82 6.17", "H -0.74 -3.92 7.49", "H 1.03 -4.03 7.40", "H 1.25 -1.52 7.32", "H 0.31 -0.65 6.11", "H -0.51 -1.40 7.49", "C -1.09 -5.59 3.43", "N -0.24 -4.44 3.19", "C 1.17 -4.80 3.22", "H -0.84 -6.14 4.36", "H -2.14 -5.30 3.48", "H -0.98 -6.31 2.60", "H 1.50 -5.18 4.20", "H 1.80 -3.95 2.96", "H 1.36 -5.59 2.48", "C -3.58 -2.77 3.17", "N -2.76 -2.73 4.36", "C -3.34 -1.93 5.41", "H -3.13 -3.41 2.41", "H -3.74 -1.78 2.71", "H -4.57 -3.18 3.40", "H -2.68 -1.92 6.29", "H -4.30 -2.35 5.72", "H -3.52 -0.88 5.12"], "nearest_atoms_of_the_slab": ["S 0.00 0.00 0.00", "S 0.00 -5.49 0.00", "S -1.58 -2.74 0.01", "S 3.17 0.00 0.00", "S -4.76 -2.74 0.00", "S 3.17 -5.49 0.01", "S -3.17 -5.49 0.01", "S 1.58 -2.74 0.01", "S -3.17 0.00 0.01", "S -1.59 2.75 0.01", "S -1.59 -8.23 0.01", "S 1.58 -8.23 0.01", "S 1.58 2.75 0.01"]}}, "orbital_levels_from_the_vacuum_eV": {"about": "A thin slab's edges differ from a thick crystal's, and may be those of either face. An empty level within 1.2 eV of the vacuum is left out.", "r²SCAN+rVV10": {"clean_slab_over_the_whole_zone": {"highest_filled": -5.95, "lowest_empty": -3.98}, "free_adsorbate": {"highest_filled": -4.72}, "clean_slab_on_the_mesh": {"highest_filled": -6.01, "lowest_empty": -3.9}, "with_the_adsorbate_on_the_mesh": {"highest_filled": -4.87, "lowest_empty": -3.51, "shares_of_those_on_the_adsorbate": [0.99, 0.0]}}, "HSE06": {"clean_slab_over_the_whole_zone": {"highest_filled": -6.12, "lowest_empty": -3.79}, "free_adsorbate": {"highest_filled": -5.41}, "clean_slab_on_the_mesh": {"highest_filled": -6.19, "lowest_empty": -3.69}, "with_the_adsorbate_on_the_mesh": {"highest_filled": -5.52, "lowest_empty": -3.36, "shares_of_those_on_the_adsorbate": [0.99, 0.0]}}}, "runs_below": "They are those on the slab with its adsorbate, and any that ran out of memory. The references' had like inputs, and are left out with their warnings. The first steps were stopped after six on purpose, which the DFT code can call a failure.", "run_times": ["run in the DFT code that needed more memory, 5 runs: 44 to 1,602 s each on 8 vCPUs (AMD EPYC, Intel Xeon).", "relaxations with a learned potential, and not DFT (85 atoms): 45 s on one shared H100.", "search for poses with the learned potential PET-MAD-S 1.6.0 and D3 (85 atoms): 800 s on 16 vCPUs (Intel Xeon).", "r²SCAN+rVV10 first steps from several poses in the DFT code, 3 runs (85 atoms): 295 to 1,126 s each on 8 vCPUs (AMD EPYC, Intel Xeon).", "r²SCAN+rVV10 relaxation, 4 runs (85 atoms): 50 to 116 s each on 8 vCPUs (AMD EPYC, Intel Xeon).", "r²SCAN+rVV10 single point, 2 runs (85 atoms): 217 to 264 s each on 16 vCPUs (AMD EPYC, Intel Xeon).", "rev-vdW-DF2 and RPBE single points (85 atoms): 66 s on 8 vCPUs (AMD EPYC).", "HSE06 single point (85 atoms): 1,169 s on 16 vCPUs (Intel Xeon).", "ωB97M-V single point (85 atoms): 2,789 s on 16 vCPUs (Intel Xeon)."]}